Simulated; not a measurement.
{"formula": "Rb3H2I", "space_group": "P-3m1", "property": "Bader charges", "method": {"name": "r²SCAN+rVV10, with Bader's analysis of the density", "program": "our DFT code", "known_error": "In our tests on over 100 crystals, our DFT code's and VASP's mean charges of an element differed by 0.01 e in the median, and by about 0.3 e at most, in perchlorates, where our DFT code's match a calculation with all the electrons."}, "notes": ["A Bader charge is not an oxidation state: in a salt it's usually smaller, and in an alloy it also counts how the atoms share the space.", "Our own script averages the atoms' charges, and gives any maximum of the density on a bond between two like atoms of a non-metal or metalloid to those atoms.", "The values leave out spin–orbit coupling.", "The remaining notes are on the crystal's structure and ground state.", "The gap in r²SCAN+rVV10 is typically 20 to 30% too narrow, by our tests."], "values": {"mean_charges_e": {"Rb": 0.79, "H": -0.78, "I": -0.81}, "mean_basin_volumes_Å3": {"Rb": 32.1, "H": 23.9, "I": 56.6}}, "structure": {"cell": {"a": 4.548, "c": 11.218}, "sites": [["Rb", "1a", 0, 0, 0], ["Rb", "2d", "1/3", "2/3", 0.2858], ["H", "2d", "1/3", "2/3", 0.8575], ["I", "1b", 0, 0, 0.5]], "relaxed_in": "r²SCAN+rVV10", "starting_structure": "a calculated one from the Open Quantum Materials Database"}, "ground_state": {"method": "r²SCAN+rVV10", "program": "our DFT code", "energy_above_hull_meV_per_atom": 40, "magnetic_order": "none"}, "run_times": {"this_property": ["Our DFT code, r²SCAN+rVV10 single point with Bader charges (6 atoms, 243 k-points): 16 s on 4 vCPUs (Intel Xeon)."]}}